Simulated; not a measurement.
{"formula": "Sr3Zn8In3", "space_group": "Immm", "property": "plasma frequency and Fermi velocity", "method": {"name": "r²SCAN", "program": "The DFT code and BoltzTraP2 26.3.1", "known_error": "In our tests on 28 metals, its plasma frequencies missed the measured ones by 13% in the median and were mostly too high, most of all in the magnets Fe and FeSn, at 1.7 and 2.6 times the measured."}, "notes": ["BoltzTraP2 interpolated the bands from 2022 irreducible k-points. The sums over the Fermi surface are at 300 K, without spin–orbit coupling. The plasma frequency is Drude's, unscreened. All electrons are taken to have one mean free path λ, which isn't calculated. Correlations that make electrons heavier are left out."], "structure": {"cell": {"a": 4.521, "b": 9.895, "c": 13.732}, "sites": [["Sr", "2a", 0, 0, 0], ["Sr", "4i", 0, 0, 0.3029], ["Zn", "8l", 0, 0.2646, 0.1515], ["Zn", "8l", 0, 0.367, 0.3324], ["In", "2d", 0.5, 0, 0.5], ["In", "4h", 0, 0.2188, 0.5]], "relaxed_in": "r²SCAN", "starting_structure": "a calculated one from the Alexandria database"}, "values": {"plasma_frequency_eV": 4.26, "rms_fermi_velocity_1e5_m_per_s": 6.14, "resistivity_times_mean_free_path_1e-16_ohm_m2": 18.0, "lowest_plasma_frequency_eV": 3.7, "highest_plasma_frequency_eV": 5.07, "resistivity_times_mean_free_path_along_best_axis_1e-16_ohm_m2": 12.7, "resistivity_times_mean_free_path_along_worst_axis_1e-16_ohm_m2": 24.7}, "ground_state": {"method": "r²SCAN", "program": "dft", "energy_above_hull_meV_per_atom": 85, "magnetic_order": "none"}, "notes_on_the_results": {"notes": ["The plasma frequency is 5.07 eV along a, 3.88 along c and 3.70 along b, with a root mean square of 4.26. On their own k-mesh, these sums have 0.40 states per eV and atom at the Fermi level.", "The resistivity times λ is 12.7 × 10⁻¹⁶ Ω m² along a, 21.2 along c and 24.7 along b, with a harmonic mean of 18.0."]}, "run_times": {"this_property": ["r²SCAN single point with band energies, 9 runs (14 atoms, 135 k-points): from 12 s (bands at 54 k-points) to 1.8 min (bands at 2,022 k-points) on 16 vCPUs (AMD EPYC), summing to 6.5 min.", "BoltzTraP2, band interpolation and Boltzmann transport, 5 runs (14 atoms, 7 bands): from 5 s (54 irreducible k-points) to 26 s (2,022 irreducible k-points) on 4 vCPUs (AMD EPYC), summing to 54 s.", "Together these used 1.8 vCPU-hours."]}}